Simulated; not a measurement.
{"formula": "Nb2Mn3Ni", "space_group": "P6_3/mmc", "property": "surface energy and work function", "of": {"face": "(0 0 0 1)", "termination": "half a plane of Ni, with Nb at 0.52 Å beneath it as cut"}, "method": {"name": "r²SCAN on a slab", "program": "dft", "known_error": "In our r²SCAN tests on four faces of Fe and Ni, work functions were 0.25 to 1.0 eV too low, and Fe's mean surface energy matched measurement; other magnets' are untested."}, "notes": ["The slab was started in the crystal's magnetic order, and no other was tried at the face.", "The surface stress is rough: in our test on one face of a metal, it went from 0.8 to 1.9 N/m with the mesh and the thickness.", "The moments are sizes, for each element's outermost atoms, however deep those lie. Each is within a sphere whose radius is about 0.4 of its atom's shortest bond, so a change in that bond at the face changes the value by that alone.", "The cut leaves half of one plane on each side, and a face that ends in a whole plane can have very different values.", "The cut breaks 27.9 Nb–Mn (2.86 to 2.90 Å), 13.9 Mn–Ni (2.46 to 2.48 Å), 13.9 Nb–Nb (2.88 to 3.15 Å) and 13.9 Nb–Ni (2.91 to 2.97 Å) bonds per nm², for the two new faces together.", "The slab is bare and stoichiometric. A learned potential (PET-OMat) chose its cut and starting positions, from which r²SCAN relaxed it. A reconstruction may have been missed, and no other thickness was tried.", "The remaining notes are on the crystal's structure and ground state.", "r²SCAN can give a metal moments that are too large, or that the real one lacks, and can choose the wrong order."], "caution": "The crystal's structure or ground state is in some doubt; see the notes after the results.", "structure": {"cell": {"a": 4.987, "c": 7.927}, "sites": [["Nb", "4f", "1/3", "2/3", 0.0658], ["Mn", "6h", 0.8293, 0.6586, 0.25], ["Ni", "2a", 0, 0, 0]], "relaxed_in": "r²SCAN", "starting_structure": "a calculated one from the Alexandria database", "slab": {"atoms": 48, "thickness_A": 15.9, "surface_cell": {"a": 5.05, "b": 8.53, "gamma": 90.0}}}, "values": {"surface_energy_J_per_m2": 2.76, "work_function_eV": 3.61, "tensile_surface_stress_averaged_over_directions_N_per_m": -0.9, "outer_atoms_move_out_from_slab_middle_A": {"Ni": -0.18}, "moment_within_spheres_of_topmost_atoms_μB": {"Ni": 0.78, "Mn": {"least": 2.83, "greatest": 3.24}}, "their_moment_within_spheres_in_the_crystal_μB": {"Ni": 0.72, "Mn": 2.98}}, "ground_state": {"method": "r²SCAN", "program": "dft", "energy_above_hull_meV_per_atom": 31, "magnetic_order": "antiferromagnetic"}, "notes_on_the_results": {"notes": ["Another cut of this face gives 2.76 J/m², as the mean of its two sides.", "The remaining notes are on the crystal's structure and ground state.", "In its magnetic order, a distortion strains the crystal by up to 1.3% and shifts atoms by up to 0.08 Å, which is averaged out in the structure that is given."]}, "run_times": {"this_property": ["The learned potential PET-OMat, first guess at the structure, which DFT may not use (24 atoms): 11 s on 4 vCPUs (AMD EPYC).", "The learned potential PET-OMat, screening and relaxations of candidate slabs, 3 runs (at most 96 atoms): from 60 s (1 face) to 3.0 min (7 faces) on 16 vCPUs (AMD EPYC), summing to 5.0 min.", "r²SCAN relaxation in a fixed cell, 5 runs (spin-polarised, cell with vacuum): from 2.2 min (48 atoms, 40 k-points, 6 steps) to 24 min (72 atoms, 16 k-points, 7 steps) on 16 vCPUs, summing to 51 min.", "r²SCAN single point, 2 runs (spin-polarised): 2.2 min (24 atoms, 616 k-points) and 12 min (48 atoms, 77 k-points, cell with vacuum) on 4 vCPUs.", "r²SCAN single point, 3 runs (spin-polarised): from 3.2 min (24 atoms, 648 k-points) to 22 min (72 atoms, 36 k-points, cell with vacuum) on 16 vCPUs (Intel Xeon), summing to 31 min.", "r²SCAN single point, 3 runs (spin-polarised): from 5 s (24 atoms, 693 k-points) to 17 s (72 atoms, 36 k-points, cell with vacuum) on one H100 GPU, summing to 32 s.", "Together these used 24 vCPU-hours and 32 s of an H100.", "These runs were for 5 cuts of its faces together."]}}